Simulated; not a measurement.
{"formula": "La3PbC", "space_group": "Pm-3m", "property": "plasma frequency and Fermi velocity", "method": {"name": "r²SCAN", "program": "The DFT code and BoltzTraP2 26.3.1", "known_error": "In our tests on 28 metals, its plasma frequencies missed the measured ones by 13% in the median and were mostly too high, most of all in the magnets Fe and FeSn, at 1.7 and 2.6 times the measured."}, "notes": ["BoltzTraP2 interpolated the bands from 70 irreducible k-points. The sums over the Fermi surface are at 300 K, without spin–orbit coupling. The plasma frequency is Drude's, unscreened. All electrons are taken to have one mean free path λ, which isn't calculated. Correlations that make electrons heavier are left out."], "structure": {"cell": {"a": 5.24}, "sites": [["La", "3c", 0, 0.5, 0.5], ["Pb", "1a", 0, 0, 0], ["C", "1b", 0.5, 0.5, 0.5]], "relaxed_in": "r²SCAN", "starting_structure": "a calculated one from the Materials Project"}, "values": {"plasma_frequency_eV": 2.93, "rms_fermi_velocity_1e5_m_per_s": 4.37, "resistivity_times_mean_free_path_1e-16_ohm_m2": 25.1}, "ground_state": {"method": "r²SCAN", "program": "dft", "energy_above_hull_meV_per_atom": 0, "magnetic_order": "none"}, "notes_on_the_results": {"notes": ["On their own k-mesh, these sums have 0.49 states per eV and atom at the Fermi level."]}, "run_times": {"this_property": ["r²SCAN single point with band energies, 2 runs (5 atoms, 500 k-points): 9 s (bands at 28 k-points) and 10 s (bands at 70 k-points) on 4 vCPUs (AMD EPYC).", "r²SCAN single point with band energies (5 atoms, 500 k-points, bands at 320 k-points): 9 s on 16 vCPUs (AMD EPYC).", "BoltzTraP2, band interpolation and Boltzmann transport, 2 runs (5 atoms, 6 bands): 3 s (28 irreducible k-points) and 3 s (70 irreducible k-points) on 4 vCPUs (AMD EPYC).", "Together these used 4.1 vCPU-minutes."]}}